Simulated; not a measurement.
{"formula": "CoVSe2", "space_group": "P-4m2", "property": "magnetic moments under pressure", "method": {"name": "r²SCAN+rVV10, from cells of slightly less and more volume with the shape and atoms relaxed, at 0 K", "program": "dft", "known_error": "In our tests of r²SCAN on three strongly magnetic metals, the net moment's fall with pressure was within 12% of the measured one in two of them, but three times too small in YFe₂, and in 29 crystals whose d ln m/d ln V was 1 or more, another meta-GGA found no magnetic order in half, and typically differed by a factor of two in the rest."}, "notes": ["Its molecules, chains or layers are only weakly bound to one another, so the modulus, and any slope per GPa, is rough.", "The remaining notes are on the crystal's structure and ground state.", "Without a U, r²SCAN+rVV10 can turn an insulating sulfide or selenide with moments into a metal, as r²SCAN did GaV₄S₈ in our tests, though most such metals had no gap in HSE06 either.", "r²SCAN+rVV10 can give a metal moments that are too large, or that the real one lacks, and can choose the wrong order.", "r²SCAN puts the magnetic metals Cr, Fe and Co too low in energy beside many of their compounds, so this crystal's energy above the hull may be too high."], "values": {"log_moment_slope_with_log_volume": 0.52, "hydrostatic_bulk_modulus_GPa": 27.4}, "structure": {"cell": {"a": 3.738, "c": 5.821}, "sites": [["Co", "1a", 0, 0, 0], ["V", "1b", 0.5, 0.5, 0], ["Se", "2g", 0, 0.5, 0.2646]], "relaxed_in": "r²SCAN+rVV10", "starting_structure": "a calculated one from the Alexandria database"}, "ground_state": {"method": "r²SCAN+rVV10", "program": "dft", "energy_above_hull_meV_per_atom": 134, "magnetic_order": "ferrimagnetic", "kind_of_order_is_decided_in_this_method": false}, "notes_on_the_results": {"notes": ["With 2% less and more volume (steps of 0.02 in ln V), and the shape and atoms relaxed, in the same magnetic order, the pressure changes by +0.60 and −0.49 GPa, which is a bulk modulus of 27.4 GPa. Each 1% of volume changes a by 0.15% and c by 0.71%.", "The integral of the spin density's size, which is 0.99 μB per atom, changes by −1.09% when squeezed and by +1.01% when stretched, so d ln m/d ln V is 0.52."]}, "run_times": {"this_property": ["r²SCAN+rVV10 relaxation in a fixed cell, 5 runs (4 atoms, 2,592 k-points, spin-polarised): from 19 s (1 step) to 31 s (3 steps) on 16 vCPUs (AMD EPYC), summing to 2.1 min."]}}